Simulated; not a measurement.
{"formula": "Y8RuAu2", "space_group": "C2/m", "property": "Mössbauer parameters", "of": {"nucleus": "99Ru"}, "method": {"name": "r²SCAN", "program": "dft", "known_error": "In our tests its isomer shifts missed 11 measured ones by 0.06 mm/s on average, of a range of 1.9."}, "notes": ["The parameters are for atoms at rest. Velocities are for the γ ray of 89.4 keV. The coupling is eQVzz, for the excited level's tabulated quadrupole moment Q of +231 mb (Stone, IAEA, INDC(NDS)-0833, 2021).", "The hyperfine field rests on the calculated magnetic order, leaves out its orbital and dipolar parts, which can be as large, and isn't given as a value. In our tests on two oxides, with parallel spins, it was 0.9 and 2.9 times the measured one.", "The isomer shift is against Ru metal, from the density at the nucleus by a straight line that is fitted to the measured shifts of 11 sites. Four of those are complex ions, which we calculated in salts of our own choice. We haven't compared this nucleus's calculated couplings with measured ones.", "Spin–orbit coupling is left out, which can move the gradients at and beside Au. In our tests it moved some heavy elements' by next to nothing, and Bi's in Bi₂Se₃ by over half.", "The gradients are those of the magnetic state, whose order, uneven filling of the orbitals or slight distortion can give a site a gradient or an asymmetry that the structure's symmetry forbids."], "caution": "The crystal's structure or ground state is in some doubt; see the notes after the results.", "structure": {"cell": {"a": 17.429, "b": 5.161, "c": 6.818, "beta": 107.22}, "sites": [["Y", "4i", 0.0902, 0, 0.4341], ["Y", "4i", 0.1616, 0, 0.9656], ["Y", "4i", 0.3004, 0, 0.6909], ["Y", "4i", 0.4697, 0, 0.2054], ["Ru", "2a", 0, 0, 0], ["Au", "4i", 0.3139, 0, 0.2842]], "relaxed_in": "r²SCAN", "starting_structure": "a calculated one from the Alexandria database"}, "values": {"sites": {"Ru": {"isomer_shift_mm_per_s": 0.09, "quadrupole_coupling_mm_per_s": -0.39, "Vzz_1e21_V_per_m2": -5.0, "asymmetry": 0.25, "Vzz_axis": "along b", "contact_hyperfine_field_T": null}}}, "ground_state": {"method": "r²SCAN", "program": "dft", "energy_above_hull_meV_per_atom": 43, "magnetic_order": "ferromagnetic", "kind_of_order_is_decided_in_this_method": false}, "notes_on_the_results": {"notes": ["At Ru the calculation gives a contact hyperfine field of +3.0 T, counted as positive along the crystal's net spin moment.", "By Löwdin's projections, Ru's d orbitals hold 7.54 electrons, and dxy + dx²−y² − (dxz + dyz)/2 − dz² is −0.06, with z along the axis of Vzz. These counts move charge from anions to cations, so they compare only between sites with like neighbours, and to about 0.03 electron. A positive imbalance makes Vzz more positive, but uneven p orbitals, which aren't counted, often outweigh it.", "The remaining notes are on the crystal's structure and ground state.", "The magnetic order is undecided, since a rougher run with opposed spins, which are slight within the atomic spheres, ended near or below parallel spins and wasn't followed up. DFT often gives a metal weak moments that the real one lacks, so this one's may not be real."]}, "run_times": {"this_property": ["r²SCAN single point with electric field gradients, 2 runs (11 atoms, spin-polarised): 38 s (320 k-points) and 1.7 min (800 k-points) on 16 vCPUs (AMD EPYC).", "r²SCAN single point (11 atoms, 320 k-points, spin-polarised): 61 s on 16 vCPUs (AMD EPYC).", "Together these used 54 vCPU-minutes."]}}